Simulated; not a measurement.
{"material": "amorphous Si₆₃Ba₃₇ oxynitride with 51% N", "nominal_atomic_percent": {"Ba": 16.1, "N": 28.81, "O": 27.68, "Si": 27.41}, "how_its_cells_were_made": "The learned potential PET-MAD-S 1.6 cooled 6 melts of about 100 atoms (starting temperature 3600 to 4300 K) at 80 to 94 K/ps, with its pressure corrected to DFT's, to 45% of their starting temperature, and then to 300 K in a few ps. VASP, in r²SCAN+rVV10 without spin, then relaxed each glass's atoms and volume at 0 K. Springs kept the hot anions from pairing. So fast a quench leaves more disorder than a real glass has, and the composition may really crystallise or unmix.", "cell": "Number 1 of 6. One cell's values scatter about the glass's.", "atoms_in_the_cell": {"Ba": 16, "N": 28, "O": 28, "Si": 27}, "structure": {"method": "A learned potential's quench, last relaxed in r²SCAN+rVV10 by our DFT code.", "cubic_cell_side_angstrom": 11.491, "positions_angstrom": {"Ba": [[7.49, 4.56, 3.6], [8.72, 1.42, 2.29], [9.91, 8.88, 10.46], [10.34, 7.11, 5.24], [2.13, 4.1, 0.12], [8.11, 5.65, 7.97], [0.97, 7.74, 1.44], [5.77, 11.47, 4.65], [6.67, 9.3, 1.56], [6.6, 9.37, 7.88], [3.83, 8.13, 10.57], [10.35, 3.4, 10.79], [9.24, 1.19, 7.51], [1.21, 10.6, 5.56], [2.42, 3.39, 3.97], [3.84, 0.78, 11.2]], "N": [[6.13, 6.56, 9.86], [3.03, 10.32, 9.44], [5.98, 5.23, 1.0], [10.32, 9.61, 4.7], [7.95, 8.46, 5.72], [5.66, 8.86, 3.96], [3.88, 9.91, 6.66], [3.76, 7.34, 5.36], [3.99, 3.91, 1.86], [0.33, 9.83, 8.49], [5.28, 2.3, 6.37], [5.11, 0.26, 8.46], [0.64, 1.53, 1.04], [10.88, 7.1, 8.11], [7.96, 7.2, 3.18], [4.41, 6.5, 3.16], [9.79, 8.85, 1.74], [0.85, 10.17, 11.35], [8.24, 10.53, 3.5], [2.06, 0.36, 3.19], [4.37, 7.54, 8.08], [1.03, 4.77, 8.41], [8.19, 6.96, 0.32], [1.0, 0.74, 9.86], [11.49, 2.09, 3.84], [5.64, 4.96, 7.54], [5.56, 2.73, 11.15], [2.77, 9.06, 3.25]], "O": [[11.39, 5.78, 10.7], [3.17, 4.0, 6.88], [2.63, 2.76, 9.12], [6.46, 2.69, 2.27], [10.31, 6.38, 2.14], [4.31, 10.84, 1.79], [7.67, 4.42, 10.45], [9.14, 2.67, 5.27], [2.49, 0.64, 7.52], [10.08, 0.34, 11.17], [0.43, 2.21, 7.68], [6.37, 6.42, 5.13], [1.5, 7.4, 9.41], [8.24, 1.92, 10.53], [3.61, 5.21, 9.31], [9.64, 3.86, 1.6], [10.25, 4.62, 3.96], [0.78, 4.73, 2.19], [9.96, 3.87, 8.12], [6.77, 2.5, 8.66], [8.01, 11.05, 6.17], [10.89, 11.21, 2.56], [1.77, 8.13, 6.86], [3.27, 6.35, 0.78], [8.35, 10.9, 9.39], [4.72, 4.5, 4.98], [0.03, 3.95, 5.9], [7.57, 11.34, 0.46]], "Si": [[5.62, 1.68, 7.85], [1.63, 1.55, 8.56], [8.64, 9.94, 5.12], [3.65, 10.94, 7.99], [2.98, 10.6, 2.65], [10.57, 3.15, 4.73], [11.43, 3.79, 7.51], [2.67, 4.27, 8.39], [6.93, 2.93, 10.27], [4.83, 3.92, 6.54], [4.38, 5.6, 1.71], [0.52, 0.97, 2.66], [1.35, 10.46, 9.7], [0.27, 0.31, 11.43], [6.98, 5.91, 11.22], [10.68, 4.8, 2.37], [8.47, 0.29, 10.73], [3.5, 8.22, 6.82], [9.85, 9.97, 3.03], [4.79, 6.12, 4.79], [5.53, 3.49, 1.19], [0.35, 6.18, 9.21], [4.1, 8.15, 3.81], [8.96, 7.33, 1.83], [7.01, 7.85, 4.43], [0.71, 8.25, 8.13], [5.0, 6.07, 8.65]]}}, "density": {"method": "The volume that VASP's r²SCAN+rVV10 gave after the learned potential's quench.", "known_error": "It was 4% from the measured density (root mean square) in 45 oxide glasses and dense films.", "g_per_cm3": 4.15}, "thermal_conductivity": {"method": "Calculated by the harmonic theory of Allen and Feldman, in r²SCAN+rVV10 without spin, by our plane-wave PAW DFT code. That relaxed the cell's atoms again at its volume, to 0.003 eV/Å, and found its force constants by perturbation theory, at 500 eV and Γ. They were interpolated to 4×4×4 wavevectors, with the long-ranged forces of the Born charges. A mode's diffusivity sums its couplings to the others by the heat flux, and we gave that sum's delta function a Gaussian's standard deviation of 1.3 meV, which is four spacings of the lower half of the modes. The modes have Bose–Einstein statistics, and the structure is frozen at every temperature. Anharmonicity, the long free paths of sound waves, any electrons' heat and a film's interfaces are left out.", "known_error": "It usually reads low, and it failed its check on films. For about 55 bulk oxide glasses at room temperature, it gave a median 0.8 of the measured value, and 0.65 to 1.1 for eight in ten. About a quarter of those were measured as diffusivities, which we multiplied by our own heat capacities. For 19 oxide and nitride films the median was 0.8 too, but that range was 0.5 to 1.6, and it predicted the changes between one laboratory's films no better than assuming none. In–Zn and In–Ga–Zn oxides read 0.45 to 0.75, and no oxide of Hf or Zr could be checked. Other temperatures are nearly unchecked, and the cold values can be much lower still, as Si₃N₄'s was at 100 K.", "at_300_k_w_per_m_k": 0.603, "along_x_y_and_z_at_300_k_w_per_m_k": [0.534, 0.682, 0.591], "by_temperature_w_per_m_k": {"100 K": 0.302, "150 K": 0.415, "200 K": 0.498, "250 K": 0.558, "300 K": 0.603, "400 K": 0.662, "500 K": 0.699, "600 K": 0.722}}, "dielectric_response": {"method": "Perturbation theory in r²SCAN+rVV10 by our DFT code, on a shifted 2×2×2 mesh, with the ions' part from the harmonic modes at Γ. One soft mode can dominate that part in a cell.", "known_error": "These weren't themselves checked against measurements. In 356 oxide cells both constants were a median 2% above those of a method in VASP, whose static constant erred by about 25% against measured oxides. That one was 1.6 to 1.8 times too high for five of nine films with much La or Zr, and only 0.4 to 0.6 of the four highest measured constants, those of Nb₂O₅, SrTa₂O₆, LaLuO₃ and a bismuth borate.", "electronic_dielectric_constant": 3.56, "static_dielectric_constant": 12.0, "mean_born_charges_e": {"Ba": 2.68, "N": -2.38, "O": -2.05, "Si": 3.01}}, "run_times": ["r²SCAN+rVV10 relaxation, perturbation theory with a field and Allen–Feldman sums in our DFT code (99 atoms): 486 s on 16 vCPUs (AMD EPYC)."]}